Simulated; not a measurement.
{"formula": "ScMoRh6", "space_group": "P4/mmm", "property": "optical response and colour of a metal", "method": {"name": "r²SCAN", "program": "dft", "known_error": "In our tests on 21 metals, its reflectance near 633 nm missed the measured one by 4 percentage points in the median, but by 19 to 28 in copper, TiN and AuAl₂, and in an earlier test by 38 in VN."}, "notes": ["The spectrum is that of independent particles, without local fields or spin–orbit coupling. The free electrons' damping isn't calculated, but taken as 0.1 eV. The transitions between bands are smeared by 0.1 eV, and their lifetimes, which would smooth peaks and dips, are left out.", "A reflectance is a flat surface's at normal incidence, and the colour is that of its mirror reflection in daylight. They and ε are means over polarisations. The film is free-standing and has that mean ε, and the sunlight is AM1.5G. The sphere is far smaller than the wavelength, and a value for a range is a mean over photon energy.", "The lowest plasmon is taken as the first energy at which ε₁ rises through zero with an ε₂ under 2, or under 5 if that zero is sharp. The strongest peak of energy loss can lie far higher. Over 8 eV ε₁ often grazes zero, so the plasmon can be many eV wide, and another zero could have counted. Its energy hasn't been tested against measurement."], "structure": {"cell": {"a": 5.461, "c": 3.852}, "sites": [["Sc", "1a", 0, 0, 0], ["Mo", "1c", 0.5, 0.5, 0], ["Rh", "2f", 0, 0.5, 0], ["Rh", "4k", 0.2574, 0.2574, 0.5]], "relaxed_in": "r²SCAN", "starting_structure": "a calculated one from the Alexandria database"}, "values": {"unscreened_plasma_energy_of_free_electrons_eV": 5.42, "least_unscreened_plasma_energy_over_polarisations_eV": 4.97, "polarisation_of_plasmon_and_onset": "across c", "lowest_plasmon_eV": 9.7, "interband_onset_eV": null, "reflectance_percent": {"450 nm": 67, "550 nm": 68, "633 nm": 73, "650 nm": 73}, "permittivity_at_633_nm": {"ε1": -17, "ε2": 45}, "interband_ε2": {"0.5 eV": 62, "0.75 eV": 57, "1 eV": 57, "1.25 eV": 59, "1.5 eV": 66, "2 eV": 41, "3 eV": 23, "5 eV": 8.8}, "plasmonic_quality_−ε1/ε2_at_633_nm": 0.39, "colour_CIELAB": {"L*": 86, "a*": 2, "b*": 1, "C*": 2}, "sunlight_absorbed_by_an_opaque_piece_percent": 30, "daylight_through_a_10_nm_film_percent": 10, "width_of_hyperbolic_range_eV": 0.0, "absorption_of_a_small_sphere_in_water_um2_per_um3": {"400 to 700 nm": 7.9, "700 to 1350 nm": 2.2}, "mean_interband_ε2_from_800_to_2500_nm": 59}, "ground_state": {"method": "r²SCAN", "program": "dft", "energy_above_hull_meV_per_atom": 0, "magnetic_order": "none"}, "notes_on_the_results": {"notes": ["The free electrons' plasma energy is 5.42 eV (5.6 across c and 5.0 along c). The plasmon is given for light polarised across c, where the crystal conducts best. That polarisation's ε₁ first rises through zero at 0.76 eV, but with an ε₂ of 64 that is too damped to count as a plasmon. The lowest zero that is sharp, or has little loss, is the plasmon at 9.70 eV.", "Up to 8 eV, the mean ε₂ of the transitions between bands has a local peak of 66 at 1.5 eV. For light polarised across c, the ε₂ of the transitions between bands is already over 1 at 0.3 eV, the lowest energy that is looked at, so no onset is given. A clear window, in which it stays under 1 just above the plasmon, is looked for only where the plasmon lies under 5 eV.", "At 633 nm, depending on the polarisation, it reflects 73% across c and 71% along c, a contrast of 2 points.", "The absorption of a small sphere of it in water has no strong, clear peak between 0.5 and 5 eV, but rises to 48 μm² per μm³ by 5 eV. The sphere's plasmon needs ε₁ near −3.5 and a small ε₂.", "From 1.54 eV to 1.75 eV, ε₁ is negative for one polarisation and positive for another. But to count as hyperbolic it has to be larger in size than ε₂ in both, and no such range is 0.05 eV wide. Within that stretch it comes nearest at 1.61 eV, where ε is −6.4 + 69i across c and 5.0 + 57i along c."]}, "run_times": {"this_property": ["r²SCAN single point with independent-particle optics (8 atoms, 504 k-points, 252-point k-mesh for the optics, 142 bands, k·p interpolation between the k-points): 1.9 min on 4 vCPUs (AMD EPYC)."]}}